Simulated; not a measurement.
{"formula": "Ba4Mn3HfO12", "space_group": "R-3m", "property": "refractive index and optical absorption", "method": {"name": "r²SCAN+U by independent particles, moved to HSE06's gap, without excitons, local fields, phonons or spin–orbit coupling", "program": "dft", "known_error": "We have no test on magnets, and in our tests on 54 other crystals with direct gaps over 1.2 eV, it missed the refractive index measured below the gap by 3% on average."}, "notes": ["In a magnet one shift for all transitions is crude, and those within an ion's own shell, which colour many such crystals, are missing.", "The onsets share the error of HSE06's gap. In our tests on 44 magnetic insulators of 3d metals, HSE06 missed the measured gap, mostly an edge of absorption, by 0.7 eV on average, and was usually too wide.", "The remaining notes are on the crystal's structure and ground state.", "In our tests on oxides, the gap in r²SCAN with a U missed measured ones by 0.5 eV on average, and was about as often too wide as too narrow.", "r²SCAN+U can choose the wrong magnetic order, or give one to a crystal that really has none."], "structure": {"cell": {"a": 5.732, "c": 28.128}, "sites": [["Ba", "6c", 0, 0, 0.2145], ["Ba", "6c", 0, 0, 0.3708], ["Mn", "3a", 0, 0, 0], ["Mn", "6c", 0, 0, 0.0889], ["Hf", "3b", 0, 0, 0.5], ["O", "18h", 0.1466, 0.8534, 0.9568], ["O", "18h", 0.1614, 0.8386, 0.1247]], "relaxed_in": "r²SCAN+U (U = 1.7 eV on Mn)", "starting_structure": "a guess, made by putting other elements into another crystal's structure, and relaxing or resizing it with learned potentials"}, "values": {"refractive_index_at_long_wavelengths": 2.19, "electronic_permittivity": 4.81, "refractive_index_at_589_nm": 2.27, "refractive_index_at_589_nm_by_polarisation": {"across c": 2.23, "along c": 2.35}, "birefringence_at_long_wavelengths": 0.096, "birefringence_at_589_nm": 0.115, "abbe_number": 20, "onset_of_direct_absorption_at_1_per_μm_eV": 4.01, "onset_above_band_gap_eV": 0.13, "onset_of_direct_absorption_at_10_per_μm_eV": 4.2, "direct_absorption_at_589_nm_per_μm": 0, "efficiency_of_an_ideal_solar_cell_0.5_μm_thick_by_direct_absorption_percent": 0.0}, "ground_state": {"method": "r²SCAN+U", "program": "dft", "energy_above_hull_meV_per_atom": 0, "magnetic_order": "antiferromagnetic"}, "notes_on_the_results": {"notes": ["Every transition is moved up by 1.15 eV, which makes the least direct gap 3.92 eV, as in HSE06. The band gap in HSE06 is 3.88 eV, and without phonons nothing is absorbed between the two.", "The transition across r²SCAN+U's least direct gap is forbidden or nearly so: its Kane energy 2|p|²/m is under 0.01 eV. The first transition at that point whose mean Kane energy is 1 eV or more lies 0.29 eV higher.", "The polarisations' onsets lie close together: their spread, from where one reaches 1 per μm to where all do, is 0.01 eV.", "Up to 11 eV, the mean ε₂, smoothed, has peaks of 6.2 at 5.3 eV, 4.7 at 6.0 eV, 5.5 at 6.6 eV and 5.1 at 8.2 eV."]}, "run_times": {"this_property": ["HSE06 single point with band energies (40 atoms, 16 k-points, bands at 2 k-points, spin-polarised): 89 s on 32 vCPUs (AMD EPYC).", "r²SCAN+U single point with independent-particle optics, 2 runs (40 atoms, 100 k-points, spin-polarised): 85 s (1 k-point for the optics, 142 empty bands) and 39 min (196 empty bands) on 16 vCPUs (AMD EPYC).", "Together these used 11 vCPU-hours."]}}